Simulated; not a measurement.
{"formula": "KCuMnTe3", "space_group": "P2_1/m", "property": "relaxed structure and formation energy", "method": {"name": "r²SCAN+rVV10", "program": "dft"}, "notes": ["A learned potential took the relaxation's first steps, and DFT finished it. No distortion of lower symmetry was looked for, except any that an order of spins or orbitals brings, so the crystal may be unstable against one.", "The values with spin–orbit coupling rest on a further run, with no atom moved and the spins started along c. All the others leave it out.", "The hull is built from a list of measured and predicted phases of these elements, in the same method. Most of those were relaxed by a learned potential and then loosely by DFT, which in a few left the potential's cell as it was.", "In our tests the cohesive energies of 22 transition metals missed by 0.4 eV per atom on average, and a compound carries its elements' errors in proportion.", "The states at the Fermi level are averaged over about 0.1 eV.", "A label such as Te1 counts that element's sites, in the structure's order.", "The formation energy is relative to bcc K, fcc Cu, antiferromagnetic δ-Mn (lower in r²SCAN+rVV10 than its usual form) and trigonal Te.", "Our list of phases has no other structure of this formula, so none was compared.", "r²SCAN+rVV10 can give a metal moments that are too large, or that the real one lacks, and can choose the wrong order."], "structure": {"cell": {"a": 9.062, "b": 4.031, "c": 9.865, "beta": 111.02}, "sites": [["K", "2e", 0.2181, 0.25, 0.2609], ["Cu", "2e", 0.0682, 0.25, 0.587], ["Mn", "2e", 0.6817, 0.25, 0.1518], ["Te", "2e", 0.1204, 0.25, 0.8682], ["Te", "2e", 0.5321, 0.25, 0.8568], ["Te", "2e", 0.7646, 0.25, 0.4462]], "relaxed_in": "r²SCAN+rVV10", "before_relaxation": {"source": "a calculated one from the Alexandria database", "space_group": "P2_1/m", "cell": {"a": 9.067, "b": 4.048, "c": 10.202, "beta": 113.11}, "sites": [["K", "2e", 0.2336, 0.25, 0.2709], ["Cu", "2e", 0.0716, 0.25, 0.5909], ["Mn", "2e", 0.6876, 0.25, 0.1578], ["Te", "2e", 0.1201, 0.25, 0.864], ["Te", "2e", 0.5294, 0.25, 0.868], ["Te", "2e", 0.7581, 0.25, 0.4405]]}}, "values": {"formation_energy_eV_per_atom": -0.555, "energy_above_hull_meV_per_atom": 35, "cohesive_energy_eV_per_atom": 3.23, "band_gap_eV": 0.0, "states_at_fermi_level_per_eV_per_atom": 0.47, "unenhanced_sommerfeld_coefficient_mJ_per_K2_per_mol_of_atoms": 1.1, "density_g_per_cm3": 5.33, "volume_Å3_per_atom": 28.03, "magnetic_order": "ferromagnetic", "kind_of_order_is_decided_in_this_method": true, "net_moment_μB_per_formula_unit": 3.26, "formation_energy_with_spin_orbit_eV_per_atom": -0.554, "band_gap_with_spin_orbit_eV": 0.0, "states_at_fermi_level_with_spin_orbit_per_eV_per_atom": 0.46, "dimensions_of_bonding": 3, "is_polar": false, "nearest_neighbours_Å": {"Cu–Te": 2.6, "Mn–Te": 2.73, "K–Te": 3.48}, "neighbours": {"K": "7 Te at 3.48 to 3.65 Å", "Cu": "4 Te (1 at 2.60, 2 at 2.61 and 1 at 2.64 Å) and 2 Cu at 2.65 Å [CuTe₄ tetrahedron, angles 101 to 119°]", "Mn": "6 Te (2 at 2.73, 2 at 2.75 and 2 at 2.78 Å) [MnTe₆ octahedron, angles 84 to 98°]", "Te1": "1 Cu at 2.64 Å, 2 Mn at 2.75 Å and 3 K (2 at 3.51 and 1 at 3.65 Å)", "Te2": "3 Mn (1 at 2.73 and 2 at 2.78 Å) and 2 K at 3.52 Å", "Te3": "3 Cu (1 at 2.60 and 2 at 2.61 Å), 1 Mn at 2.73 Å and 2 K at 3.48 Å"}, "shortest_distances_of_other_pairs_Å": {"Cu–Mn": 3.41, "K–Cu": 3.92}, "lowest_mixture_of_other_formulas": [{"formula": "KCuMnTe2", "space_group": "I-4m2", "share_of_atoms": 0.5, "formation_energy_eV_per_atom": -0.707, "structure_is_from": "our own calculations"}, {"formula": "CuMn2Te4", "space_group": "Fd-3m", "share_of_atoms": 0.233, "formation_energy_eV_per_atom": -0.376, "structure_is_by_analogy": true}, {"formula": "K2Te5", "space_group": "C2/m", "share_of_atoms": 0.187, "formation_energy_eV_per_atom": -0.619, "structure_is_by_analogy": true}, {"formula": "K2Cu5Te5", "space_group": "Cmcm", "share_of_atoms": 0.08, "formation_energy_eV_per_atom": -0.423, "structure_is_from": "the Materials Project"}], "energy_above_that_mixture_meV_per_atom": 35}, "notes_on_the_results": {"notes": ["Through its 4 Te, Cu shares edges with 2 Cu and 2 Mn, and corners with 2 Cu (Cu–Te–Cu 101°) and 1 Mn. Through its 6 Te, Mn shares edges with 2 Cu and 4 Mn, and a corner with 1 Cu. That count leaves out K."], "on_the_method": {"known_error": "On compounds with a large volume per atom in our tests, it missed measured formation enthalpies by 0.06 eV per atom and volumes by 1.7% on average. Its competing phases and elements may have used any of our builds. Put on one zero, their energies agreed within 0.13 meV per atom in nine of ten, but about one magnetic run in fifty ended in another state."}}, "run_times": {"relaxation_and_ground_state": ["The learned potential PET-OMat, first guess at the structure, which DFT may not use (12 atoms): 12 s on 4 vCPUs (AMD EPYC).", "r²SCAN+rVV10 single point (12 atoms, 32 k-points, spin-polarised): 34 s on 4 vCPUs (Intel Xeon).", "r²SCAN+rVV10 single point, 16 runs (spin-polarised): from 22 s (12 atoms, 144 k-points, light settings) to 3.8 min (48 atoms, 84 k-points) on 16 vCPUs, summing to 16 min.", "r²SCAN+rVV10 relaxation (12 atoms, 120 k-points, spin-polarised, 5 steps): 41 s on 16 vCPUs (Intel Xeon).", "r²SCAN+rVV10 single point with band energies (12 atoms, 336 k-points, bands at 216 k-points, spin-polarised): 95 s on 16 vCPUs (Intel Xeon).", "r²SCAN+rVV10 single point with density of states (12 atoms, 70 k-points, 560-point k-mesh for the density of states, spin-polarised): 38 s on 16 vCPUs (Intel Xeon).", "r²SCAN+rVV10+SOC single point with density of states (12 atoms, 70 k-points, 560-point k-mesh for the density of states): 2.7 min on 16 vCPUs (Intel Xeon).", "Together these used 5.9 vCPU-hours."]}}